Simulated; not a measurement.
{"formula": "Pd3Sn2Sb", "space_group": "Cmcm", "property": "plasma frequency and Fermi velocity", "method": {"name": "r²SCAN", "program": "The DFT code and BoltzTraP2 26.3.1", "known_error": "In our tests on 28 metals, its plasma frequencies missed the measured ones by 13% in the median and were mostly too high, most of all in the magnets Fe and FeSn, at 1.7 and 2.6 times the measured."}, "notes": ["BoltzTraP2 interpolated the bands from 2626 irreducible k-points. The sums over the Fermi surface are at 300 K, without spin–orbit coupling. The plasma frequency is Drude's, unscreened. All electrons are taken to have one mean free path λ, which isn't calculated. Correlations that make electrons heavier are left out."], "structure": {"cell": {"a": 12.234, "b": 7.015, "c": 5.659}, "sites": [["Pd", "4a", 0, 0, 0], ["Pd", "8e", 0.3357, 0, 0], ["Sn", "8g", 0.1693, 0.1632, 0.25], ["Sb", "4c", 0, 0.6717, 0.25]], "relaxed_in": "r²SCAN", "starting_structure": "a calculated one from the Alexandria database"}, "values": {"plasma_frequency_eV": 5.41, "rms_fermi_velocity_1e5_m_per_s": 7.11, "resistivity_times_mean_free_path_1e-16_ohm_m2": 13.6, "lowest_plasma_frequency_eV": 5.3, "highest_plasma_frequency_eV": 5.55, "resistivity_times_mean_free_path_along_best_axis_1e-16_ohm_m2": 11.3, "resistivity_times_mean_free_path_along_worst_axis_1e-16_ohm_m2": 15.4}, "ground_state": {"method": "r²SCAN", "program": "dft", "energy_above_hull_meV_per_atom": 4, "magnetic_order": "none"}, "notes_on_the_results": {"notes": ["The plasma frequency is 5.55 eV along c, 5.38 along a and 5.30 along b, with a root mean square of 5.41. On their own k-mesh, these sums have 0.45 states per eV and atom at the Fermi level.", "The resistivity times λ is 11.3 × 10⁻¹⁶ Ω m² along c, 14.8 along a and 15.4 along b, with a harmonic mean of 13.6."]}, "run_times": {"this_property": ["r²SCAN single point with band energies, 11 runs (12 atoms, 192 k-points): from 13 s (bands at 60 k-points) to 52 s (bands at 981 k-points) on 16 vCPUs (AMD EPYC), summing to 6.2 min.", "BoltzTraP2, band interpolation and Boltzmann transport, 5 runs (12 atoms, 8 bands): from 7 s (60 irreducible k-points) to 73 s (2,626 irreducible k-points) on 4 vCPUs (AMD EPYC), summing to 2.1 min.", "Together these used 1.8 vCPU-hours."]}}